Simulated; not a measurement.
{"formula": "Ag2WO4", "space_group": "Pnnm", "property": "relaxed structure and ground state", "method": {"name": "MS2", "program": "VASP 6.6.1", "in_general": "The crystal is relaxed with density functional theory in VASP, a plane-wave PAW code, using MS2, a meta-GGA functional, with spin. DFT starts from a learned potential's guess (PET-MAD or PET-OMat) where that lies near the starting structure, and from the starting structure too where the guess goes far. A few collinear magnetic orders are tried wherever a moment survives, and the relaxation keeps the starting symmetry unless such an order lowers it. All this is at 0 K, for perfectly ordered crystals, without zero-point energy, spin–orbit coupling, a Hubbard U or long-range dispersion forces. VASP gives the energies, forces and stresses, and our own optimiser moves the atoms and the cell, with the stress corrected for the finite cutoff. In our tests, runs on one structure settled in states up to 0.17 eV per atom apart, and volumes were up to 8% too small."}, "values": {"volume_Å3_per_atom": 13.46, "density_g_per_cm3": 8.17, "formation_energy_eV_per_atom": -1.198, "band_gap_eV": 1.75, "least_direct_gap_eV": 1.8, "magnetic_order": "none"}, "structure": {"cell": {"a": 5.764, "b": 11.065, "c": 11.823}, "sites": [["Ag", "2a", 0, 0, 0], ["Ag", "2c", 0, 0.5, 0], ["Ag", "4e", 0, 0, 0.3733], ["Ag", "8h", 0.038, 0.2369, 0.1815], ["W", "4f", 0, 0.5, 0.3496], ["W", "4g", 0.4366, 0.7547, 0], ["O", "4g", 0.1584, 0.6747, 0], ["O", "4g", 0.3607, 0.0929, 0], ["O", "8h", 0.0981, 0.8095, 0.3821], ["O", "8h", 0.1878, 0.58, 0.2562], ["O", "8h", 0.216, 0.3752, 0.3863]], "relaxed_in": "MS2", "starting_structure": "a calculated one from the Materials Project", "before_relaxation": {"space_group": "Pnn2", "cell": {"a": 5.95, "b": 11.164, "c": 12.305}, "sites": [["Ag", "2a", 0, 0, 0], ["Ag", "2a", 0, 0, 0.3267], ["Ag", "2a", 0, 0, 0.6621], ["Ag", "2b", 0, 0.5, 0.3111], ["Ag", "4c", 0.0132, 0.2458, 0.1433], ["Ag", "4c", 0.0204, 0.2378, 0.4981], ["W", "2b", 0, 0.5, 0.6748], ["W", "2b", 0, 0.5, 0.964], ["W", "4c", 0.0359, 0.2494, 0.8216], ["O", "4c", 0.1276, 0.8109, 0.9366], ["O", "4c", 0.1354, 0.8114, 0.7086], ["O", "4c", 0.1497, 0.5872, 0.8205], ["O", "4c", 0.1858, 0.5795, 0.5821], ["O", "4c", 0.1921, 0.5751, 0.0567], ["O", "4c", 0.1985, 0.3666, 0.709], ["O", "4c", 0.2005, 0.3657, 0.9319], ["O", "4c", 0.2111, 0.6539, 0.3179]]}}, "notes_on_the_results": {"notes": ["Relaxed Ag₂WO₄: space group Pnnm, 56 atoms in the primitive cell, 13.46 Å³ per atom, 8.17 g/cm³", "The crystal began in space group Pnn2 with 56 atoms in the primitive cell, and ended within 0.03 Å of this higher symmetry.", "Neighbours: Ag1 has 6 O (2 at 2.32 and 4 at 2.53 Å). Ag2 has 2 O at 2.14 Å (180° apart). Ag3 has 4 O (2 at 2.19 and 2 at 2.52 Å, the nearest two 175° apart) and 1 Ag at 3.00 Å [AgO₄, with angles of 83, 101, 105 and 175°]. Ag4 has 6 O at 2.37 to 2.62 Å [1 more O at 3.04 Å]. W1 has 6 O (2 at 1.78, 2 at 1.91 and 2 at 2.20 Å) [WO₆ octahedron, uneven bonds, angles 73 to 103°]. W2 has 6 O (3 at 1.82 to 1.83 and 3 at 2.05 to 2.09 Å) [WO₆ octahedron, uneven bonds, angles 73 to 105°]. O1 has 1 W at 1.83 Å and 3 Ag (1 at 2.14 and 2 at 2.62 Å). O2 has 3 W (1 at 2.05 and 2 at 2.20 Å) and 1 Ag at 2.32 Å. O3 has 1 W at 1.82 Å and 3 Ag (1 at 2.19, 1 at 2.37 and 1 at 2.55 Å). O4 has 1 W at 1.78 Å and 3 Ag (1 at 2.46, 1 at 2.52 and 1 at 2.56 Å). O5 has 2 W at 1.91 and 2.09 Å (109° apart) and 2 Ag at 2.37 and 2.53 Å. The shortest Ag–W distance is 3.21 Å and W–W 3.27 Å.", "DFT ends in this structure from the starting structure. From a learned potential's guess it ends instead in another form, with space group Pnnm and 13.28 Å³ per atom, which is 13 meV per atom lower.", "Written out, that form is {\"group\": \"Pnnm\", \"cell\": {\"a\": 6.231, \"b\": 10.038, \"c\": 11.887}, \"sites\": [[\"Ag\", \"2a\", 0, 0, 0], [\"Ag\", \"2c\", 0, 0.5, 0], [\"Ag\", \"4e\", 0, 0, 0.2668], [\"Ag\", \"8h\", -0.0153, 0.246, 0.1365], [\"W\", \"4f\", 0, 0.5, 0.3546], [\"W\", \"4g\", 0.5192, 0.7228, 0], [\"O\", \"4g\", 0.3055, 0.604, 0], [\"O\", \"4g\", 0.3397, 0.0829, 0], [\"O\", \"8h\", 0.1884, 0.8262, 0.3841], [\"O\", \"8h\", 0.1858, 0.5755, 0.2595], [\"O\", \"8h\", 0.1595, 0.3424, 0.3879]]}", "Neighbours in that form: Ag1 has 6 O (2 at 2.27 and 4 at 2.96 Å, the nearest two 180° apart) and 6 Ag (4 at 2.96 and 2 at 3.17 Å) [4 more O at 3.55 Å]. Ag2 has 6 O (2 at 2.17 and 4 at 2.95 Å, the nearest two 180° apart) and 4 Ag at 3.02 Å [4 more O at 3.38 Å]. Ag3 has 4 O (2 at 2.12 and 2 at 2.52 Å, the nearest two 163° apart) and 3 Ag (2 at 2.92 and 1 at 3.17 Å) [AgO₄, with angles of 84, 105, 113 and 163°]. Ag4 has 5 O (2 at 2.20 to 2.23, 1 at 2.55 and 2 at 2.86 to 2.94 Å, the nearest two 166° apart) and 3 Ag (1 at 2.92, 1 at 2.96 and 1 at 3.02 Å) [2 more O at 3.19 to 3.22 Å]. W1 has 6 O (2 at 1.79, 2 at 1.91 and 2 at 2.16 Å) [WO₆ octahedron, uneven bonds, angles 74 to 102°]. W2 has 6 O (3 at 1.79 to 1.80 and 3 at 2.11 to 2.14 Å) [WO₆ octahedron, uneven bonds, angles 72 to 105°]. O1 has 1 W at 1.79 Å and 3 Ag (1 at 2.17 and 2 at 2.86 Å). O2 has 3 W (1 at 2.14 and 2 at 2.16 Å) and 1 Ag at 2.27 Å. O3 and O4 have 1 W at 1.79 to 1.80 Å and 3 Ag (1 at 2.12 to 2.20, 1 at 2.52 to 2.55 and 1 at 2.94 to 2.95 Å). O5 has 2 W at 1.91 and 2.11 Å and 2 Ag at 2.23 and 2.96 Å. The shortest W–W distance is 3.28 Å and Ag–W 3.43 Å.", "What follows is of the first structure, and not of that form.", "Formation energy: −1.198 eV per atom, from fcc Ag (space group Fm-3m), bcc W (space group Im-3m) and O₂ molecules.", "Magnetism: no moments survive from a start with parallel spins.", "Band gap (MS2): 1.75 eV, indirect, from a point near k = (0.2, 0, 0.33) to the zone-boundary point k = (0, 0.5, 0). The least direct gap is 1.80 eV, at a point near k = (0.08, 0.37, 0). Here k is in the reciprocal axes of the conventional cell."]}, "run_times": {"this_calculation": ["The learned potential PET-MAD, first guess at the structure, which DFT may not use (56 atoms): 23 s on 4 vCPUs (Intel Xeon).", "VASP, MS2 single point, 4 runs (56 atoms, spin-polarised, light settings): from 24 min (12 k-points) to 70 min (8 k-points) on 16 vCPUs, summing to 2.5 h.", "VASP, MS2 single point (56 atoms, 8 k-points, light settings): 37 min on 4 vCPUs (AMD EPYC).", "The learned potential PET-OMat, finite-difference Hessian to precondition DFT's relaxation, 5 runs (56 atoms): 17 to 27 s each on 4 vCPUs, summing to 1.9 min.", "VASP, MS2 relaxation, 3 runs (56 atoms): from 59 min (8 k-points, 3 steps) to 2.6 h (4 k-points, 13 steps) on 16 vCPUs (AMD EPYC), summing to 6.1 h.", "VASP, MS2 relaxation, 2 runs (56 atoms, 45 k-points, 3 steps): 46 to 49 min each on 32 vCPUs (AMD EPYC).", "VASP, MS2 single point with band energies (56 atoms, 12 k-points, bands at 92 k-points): 4.5 h on 16 vCPUs (AMD EPYC).", "Together these used 262 vCPU-hours."]}}